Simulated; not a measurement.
{"formula": "La2Ir7Al12", "space_group": "P-6", "property": "electric field gradients and quadrupole couplings", "method": {"name": "r²SCAN", "program": "dft", "known_error": "These runs use's own PAW data, which differ from the ground state's."}, "notes": ["The gradients are for atoms at rest. Vzz is the tensor's principal value of largest size. A coupling is the size of eQVzz/h, for the isotope's tabulated quadrupole moment Q (Stone, IAEA, INDC(NDS)-0833, 2021). A site's number counts its element's sites in the structure's order.", "Spin–orbit coupling is left out, which can move the gradients at and beside Ir. In our tests it moved some heavy elements' by next to nothing, and Bi's in Bi₂Se₃ by over half."], "caution": "Some of these results are doubtful; see the notes after them.", "values": {"sites": {"La1": {"Vzz_1e21_V_per_m2": -6.56, "asymmetry": 0.0, "isotope": "139La", "quadrupole_coupling_size_MHz": 32.7, "highest_NQR_line_MHz": 7.0}, "La2": {"Vzz_1e21_V_per_m2": -4.47, "asymmetry": 0.0, "isotope": "139La", "quadrupole_coupling_size_MHz": 22.3, "highest_NQR_line_MHz": 4.77}, "Ir1": {"Vzz_1e21_V_per_m2": 19.6, "asymmetry": 0.0, "Vzz_axis": "along c", "isotope": "191Ir", "quadrupole_coupling_size_MHz": 387, "highest_NQR_line_MHz": 194}, "Ir2": {"Vzz_1e21_V_per_m2": -21.4, "asymmetry": 0.1, "Vzz_axis": "at right angles to c", "isotope": "191Ir", "quadrupole_coupling_size_MHz": 422, "highest_NQR_line_MHz": 212}, "Ir3": {"Vzz_1e21_V_per_m2": -32.5, "asymmetry": 0.04, "Vzz_axis": "at right angles to c", "isotope": "191Ir", "quadrupole_coupling_size_MHz": 642, "highest_NQR_line_MHz": 321}, "Al1": {"Vzz_1e21_V_per_m2": 2.46, "asymmetry": 0.63, "isotope": "27Al", "quadrupole_coupling_size_MHz": 8.74, "highest_NQR_line_MHz": 2.46}, "Al2": {"Vzz_1e21_V_per_m2": -2.21, "asymmetry": 0.86, "isotope": "27Al", "quadrupole_coupling_size_MHz": 7.83, "highest_NQR_line_MHz": 2.12}, "Al3": {"Vzz_1e21_V_per_m2": -1.76, "asymmetry": 0.58, "isotope": "27Al", "quadrupole_coupling_size_MHz": 6.25, "highest_NQR_line_MHz": 1.77}, "Al4": {"Vzz_1e21_V_per_m2": 2.55, "asymmetry": 0.47, "isotope": "27Al", "quadrupole_coupling_size_MHz": 9.05, "highest_NQR_line_MHz": 2.61}}}, "structure": {"cell": {"a": 9.881, "c": 4.101}, "sites": [["La", "1a", 0, 0, 0], ["La", "1d", "1/3", "2/3", 0.5], ["Ir", "1e", "2/3", "1/3", 0], ["Ir", "3j", 0.016, 0.4718, 0], ["Ir", "3k", 0.0031, 0.7362, 0.5], ["Al", "3j", 0.1685, 0.7764, 0], ["Al", "3j", 0.3816, 0.2117, 0], ["Al", "3k", 0.0093, 0.279, 0.5], ["Al", "3k", 0.5549, 0.4114, 0.5]], "relaxed_in": "r²SCAN", "starting_structure": "a calculated one from the Alexandria database"}, "ground_state": {"method": "r²SCAN", "program": "dft", "energy_above_hull_meV_per_atom": 17, "magnetic_order": "none"}, "notes_on_the_results": {"notes": ["By Löwdin's projections in the DFT code, Ir1's d orbitals hold 8.26 electrons, and dxy + dx²−y² − (dxz + dyz)/2 − dz² is +0.05, with z along the axis of Vzz; Ir2's d orbitals hold 8.16 electrons, and dxy + dx²−y² − (dxz + dyz)/2 − dz² is −0.02, with z along the axis of Vzz; Ir3's d orbitals hold 8.21 electrons, and dxy + dx²−y² − (dxz + dyz)/2 − dz² is −0.02, with z along the axis of Vzz. These counts move charge from anions to cations, so they compare only between sites with like neighbours, and to about 0.03 electron. A positive imbalance makes Vzz more positive, but uneven p orbitals, which aren't counted, often outweigh it.", "The gradient at Ir1, Ir2 and Ir3 is less sure than the known error says.", "At La1, La2, Al1, Al2, Al3 and Al4, a coarser mesh of k-points may change the gradient by up to a quarter, or by 0.04 × 10²¹ V/m² where it is small.", "Where the asymmetry is near 1, Vzz's sign and axis say little."]}, "run_times": {"this_property": ["r²SCAN single point with electric field gradients (21 atoms, 784 k-points): 3.3 min on 4 vCPUs (Intel Xeon).", "r²SCAN single point with electric field gradients on a coarser k-mesh as a check (21 atoms, 300 k-points): 1.7 min on 4 vCPUs (Intel Xeon).", "r²SCAN single point (21 atoms, 300 k-points): 22 s on 16 vCPUs (AMD EPYC).", "Together these used 26 vCPU-minutes."]}}